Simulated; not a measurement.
{"property": "core-level binding energies and their shifts (XPS)", "surface": "β-Si₃N₄(0001) with 6.0 NH₂ and 6.0 NH per nm²", "species": "What this step leaves on the surface.", "step": "Co-reactant's ligand exchange, on β-Si₃N₄(0001) with 6.0 NH₂ and 6.0 NH per nm²: first GaMe₃ binds at N–H and loses Me as CH₄; and in this step NH₃ replaces the grafted group's Me with NH₂, releasing CH₄", "equation": "N–GaMe₂* + NH₃ → N–GaMe(NH₂)* + CH₄", "notation": "A star marks what is bound to the surface. The atoms before a grafted atom count the surface's hydrogens that its ligands have taken, and it may be bonded to more. Me is methyl.", "molecules": ["GaMe₃, trimethylgallium (TMGa)", "NH₃, ammonia", "CH₄, methane"], "structure_from": "r²SCAN+rVV10 in our DFT code relaxed it, after a search with a learned potential. In that functional the step's energy is -0.89 eV, where a negative one is downhill. That doesn't show that the step occurs, and the product may have lower forms.", "series": ["Core levels after a step on several surfaces: first GaMe₃ binds at X–H and loses Me as CH₄; and in this step NH₃ replaces the grafted group's Me with NH₂, releasing CH₄, changing the surface", "Core levels after a step on β-Si₃N₄(0001) with 6.0 NH₂ and 6.0 NH per nm²: first MMe₃ binds at N–H and loses Me as CH₄; and in this step NH₃ replaces the grafted group's Me with NH₂, releasing CH₄, changing the central atom M", "Core levels after a step on β-Si₃N₄(0001) with 6.0 NH₂ and 6.0 NH per nm²: first GaL₃ binds at N–H and loses L as HL; and in this step NH₃ replaces the grafted group's L with NH₂, releasing HL, changing the ligand L", "Core levels after a step on β-Si₃N₄(0001) with 6.0 NH₂ and 6.0 NH per nm²: first GaMe₃ binds at N–H and loses Me as CH₄; and in this step HY replaces the grafted group's Me with Y, releasing CH₄, changing the molecule HY", "Core levels after a step on β-Si₃N₄(0001) with 6.0 NH₂ and 6.0 NH per nm²: NH₃ replaces one Me of grafted GaMe₃ after another, changing the number of ligands already replaced"], "slab": "The slab was cut from the bulk crystal, with five atomic planes. Its lowest layers are held at the bulk's places, and their cut bonds are capped with H. Its top was annealed with the learned potential PET-MAD-S 1.6, and r²SCAN+rVV10 then chose among several forms. Here its cell has 45 Si, 70 N, 49 H, Ga and C in all, on 1.50 nm², which makes 0.67 of the added species per nm². The crystal's own narrow channels run straight through the slab, to its held back.", "definition": "A binding energy is the energy that takes one electron out of that atom's core shell, with the other electrons relaxed and the nuclei held, as in the main line of an X-ray photoelectron spectrum (XPS). It counts from the clean face's vacuum level, with the substrate's own lines held where they are on the clean face, as spectra are aligned in practice. A measured spectrum counts from the sample's Fermi level, and so lies several eV lower, so it's the distances between the lines here, the substrate's included, that compare with one. A shift is this line less the other, so that a positive one is a higher binding energy. Its initial-state part is the change in the depth of the shell's Kohn–Sham level without a hole, and its final-state part is the rest, which is negative where the hole is better screened. Satellites, multiplets and vibrations are left out.", "method": "Plane-wave PAW DFT in VASP 6.6.1, in r²SCAN, HSE06 and PBEsol, all on that one structure, with a cutoff of 450 eV, real-space projectors, Gaussian smearing of 0.05 eV, the Γ point, and the Coulomb kernel cut off across the vacuum. The PAW files are Si_GW, N_GW, H, Ga_d and C. Each energy is the difference of two self-consistent total energies, with and without the hole (ΔSCF). The hole is spherical and has no spin, and the rest of the core is frozen. The runs have no spin. The electron leaves the slab. Our own classical correction turns the thin slab, with a hole in every cell, into a thick solid with one hole. It treats the hole as a charge in a layered dielectric (after Komsa and Pasquarello, Phys. Rev. Lett. 110, 095505, 2013), whose permittivity is the slab's own answer to a field in r²SCAN. With a hole the bands' fillings are held, with few or no empty bands, so VASP's warnings of too few bands and of their order are expected. The energy is minimised until a step gains under 3 meV, or for at most 16 steps (twice, if those still gain over 30), in PBEsol from the ground state's orbitals, and then in each other functional from the last one's. That aims at the state which grows out of the ground state, though where the hole pulls an empty level down, electrons can drift into it. Charges are Bader's, from critic2, and count the hole's own. They're only a rough guide to a shift, since a hole makes its atom's basin swell, and the border between two atoms of one element moves easily. So a species' gain of Bader electrons overstates what the hole draws from the slab, most of all where its atom is bonded to the surface. A bond here is a distance within about 0.4 Å of the sum of two covalent radii.", "scale": "The calculation gives only differences, so each functional is made to match one measured line of each element, which no shift depends on: Ga 2p3/2 at 1116.4 eV from the Fermi level in gallium (as given by the X-Ray Data Booklet), with HSE06 made to match r²SCAN on GaMe3 gas instead; N 1s at 405.52 eV in NH3 gas (as given by Jana and Herbert, 2023); C 1s at 290.84 eV in CH4 gas (as given by Wang and Chong, 2025); Si 2p3/2 at 107.1 eV in SiH4 gas (our estimate from the 107.3 eV that Ozaki et al., 2016 give for Si 2p, which we take for the doublet's centre). ", "known_errors": "Our lab check was on OH, water and small molecules on oxides, half of them on TiO₂. r²SCAN missed 14 measured shifts between two lines of one element in one sample by 0.30 eV on average, or 11% of their mean size (HSE06 by 0.31 eV and PBEsol by 0.29 eV), and by 1.1 at most, and had the right sign in 14 of the 14 of 0.2 eV or more. It missed 4 distances between lines of unlike elements by 0.34 eV on average, or 0.16% (HSE06 by 0.26 eV and PBEsol by 0.53 eV), and by 0.5 at most. That met our own marks. It had no case like this one, with such a species on this sort of substrate, so these values' errors may be larger. The scale of Ga is set in a metallic crystal, and carries over to other materials less well. On such scales r²SCAN's binding energies of gases were off from measurements by -0.1 to +0.1 eV for Sn, -1.2 to -0.3 eV for Ti, -1.1 to -0.3 eV for Cr, +0.3 to +0.4 eV for Fe and +0.2 to +0.9 eV for Co (at most 0.3%), and no other element was tested. A distance between such a line and another element's has that error too, and shifts between like compounds should be surer. On the molecules by which we chose the PAW files, r²SCAN's shifts differed on average from those of all-electron PySCF, whose whole core relaxes, by 0.04 eV for Ga (2%; 4 molecules; 0.29 eV in the final-state part alone), 0.04 eV for N (1%; 8 molecules; 0.02 eV in the final-state part alone), 0.05 eV for C (1%; 10 molecules; 0.03 eV in the final-state part alone) and 0.18 eV for Si (7%; 6 molecules; 0.11 eV in the final-state part alone). In tests on a few insulators and semiconductors, a line moved by 0.03 eV on average and 0.16 at most with the holes twice as far apart, at the same coverage (21 holes, in PBEsol); by 0.03 eV on average and 0.10 at most with a thicker slab (9 holes, in PBEsol); by 0.01 eV on average and 0.08 at most with a finer k-mesh (15 holes, in PBEsol); by 0.03 eV on average and 0.13 at most with a cutoff of 600 eV and exact projectors (9 holes, in r²SCAN). Between our thin slabs of one compound, the distance of the substrate's own lines from each other varies by up to about 0.4 eV (0.7 in SrTiO₃). No shift of a surface species from a free molecule was checked against measurements, and such a one also has the error of the face's vacuum level. The lines are for this coverage, and include the field of the species in the other cells. In three PBEsol tests outside metals, a quarter of the coverage moved a line by 0.14 to 0.37 eV, or 14 to 27% of the species' change to the vacuum level. A line also depends on its structure: bonds 0.02 Å shorter moved one molecule's Hf 4f by 0.22 eV.", "substrate": {"about": "Its own lines are of a hole on one atom near the clean slab's middle, which is only 4 Å under its outermost atoms, moved by their initial-state shifts to the mean of that element's atoms there.", "binding_energy_eV": {"Si 2p3/2": {"r²SCAN": 104.67, "HSE06": 104.68, "PBEsol": 104.55}, "N 1s": {"r²SCAN": 400.42, "HSE06": 400.44, "PBEsol": 400.55}}, "standard_deviation_of_those_atoms'_levels_in_r²SCAN_eV": {"Si": 0.05, "N": 0.1}, "electronic_permittivity_in_the_slab's_middle_in_r²SCAN": 4.1, "change_of_the_vacuum_level_from_the_clean_face's_in_r²SCAN_eV": 0.29}, "lines": [{"line": "Ga 2p3/2", "atom": "Ga1", "which_is": "Ga in CH5GaN, bonded to N and C, and to 2 N of the surface", "atoms_like_it_with_itself": 1, "bond_lengths_ang": {"N": [1.88], "C": [1.99], "surface N": [1.94, 2.07]}, "height_over_the_clean_face's_outermost_heavy_atom_ang": 0.3, "binding_energy_eV": {"r²SCAN": 1120.74, "HSE06": 1120.75, "PBEsol": 1120.6}, "shifts": [{"from": "free GaMe3's Ga bonded to 3 C", "eV": {"r²SCAN": -2.42, "HSE06": -2.41, "PBEsol": -2.47}, "initial-state_part_in_r²SCAN_eV": -1.19, "final-state_part_in_r²SCAN_eV": -1.23}], "in_r²SCAN": {"bader_charge_without_and_with_the_hole_e": [1.56, 1.88], "species'_gain_of_bader_electrons_with_the_hole": 0.37, "correction_for_the_hole's_images_already_included_eV": 2.13}}, {"line": "N 1s", "atom": "N2", "which_is": "N in CH5GaN, bonded to 2 H and Ga", "atoms_like_it_with_itself": 1, "bond_lengths_ang": {"H": [1.01, 1.02], "Ga": [1.88]}, "hydrogen_bonds": ["accepted from N, 2.13 Å from the H", "accepted from N, 1.99 Å from the H", "donated to N, 1.95 Å from the H"], "height_over_the_clean_face's_outermost_heavy_atom_ang": 0.8, "binding_energy_eV": {"r²SCAN": 401.23, "HSE06": 401.23, "PBEsol": 401.33}, "shifts": [{"from": "the substrate's own line", "eV": {"r²SCAN": 0.81, "HSE06": 0.79, "PBEsol": 0.78}, "initial-state_part_in_r²SCAN_eV": 0.21, "final-state_part_in_r²SCAN_eV": 0.6}, {"from": "free NH3's N bonded to 3 H", "eV": {"r²SCAN": -4.29, "HSE06": -4.29, "PBEsol": -4.19}, "initial-state_part_in_r²SCAN_eV": -1.51, "final-state_part_in_r²SCAN_eV": -2.78}], "in_r²SCAN": {"bader_charge_without_and_with_the_hole_e": [-1.43, -1.29], "species'_gain_of_bader_electrons_with_the_hole": 0.26, "correction_for_the_hole's_images_already_included_eV": 2.18}}, {"line": "C 1s", "atom": "C3", "which_is": "C in CH5GaN, bonded to 3 H and Ga", "atoms_like_it_with_itself": 1, "bond_lengths_ang": {"H": [1.09, 1.09, 1.09], "Ga": [1.99]}, "height_over_the_clean_face's_outermost_heavy_atom_ang": 2.0, "binding_energy_eV": {"r²SCAN": 287.88, "HSE06": 287.88, "PBEsol": 287.96}, "shifts": [{"from": "free GaMe3's C bonded to 3 H and Ga", "eV": {"r²SCAN": -1.7, "HSE06": -1.71, "PBEsol": -1.71}, "initial-state_part_in_r²SCAN_eV": -0.61, "final-state_part_in_r²SCAN_eV": -1.09}], "in_r²SCAN": {"bader_charge_without_and_with_the_hole_e": [-0.37, -1.21], "species'_gain_of_bader_electrons_with_the_hole": 0.2, "correction_for_the_hole's_images_already_included_eV": 2.33}}, {"line": "N 1s", "atom": "N4", "which_is": "surface N bonded to 2 H and Si, and to Ga of the species", "atoms_like_it_with_itself": 1, "bond_lengths_ang": {"H": [1.02, 1.02], "Si": [1.78], "species Ga": [2.07]}, "hydrogen_bonds": ["donated to N, 1.99 Å from the H"], "height_over_the_clean_face's_outermost_heavy_atom_ang": 0.0, "binding_energy_eV": {"r²SCAN": 403.05, "HSE06": 403.07, "PBEsol": 403.02}, "shifts": [{"from": "the substrate's own line", "eV": {"r²SCAN": 2.63, "HSE06": 2.63, "PBEsol": 2.47}, "initial-state_part_in_r²SCAN_eV": 1.93, "final-state_part_in_r²SCAN_eV": 0.7}], "in_r²SCAN": {"bader_charge_without_and_with_the_hole_e": [-1.61, -1.43], "correction_for_the_hole's_images_already_included_eV": 2.06}}, {"line": "N 1s", "atom": "N5", "which_is": "surface N bonded to 2 Si, and to Ga of the species", "atoms_like_it_with_itself": 1, "bond_lengths_ang": {"Si": [1.71, 1.72], "species Ga": [1.94]}, "height_over_the_clean_face's_outermost_heavy_atom_ang": -1.4, "binding_energy_eV": {"r²SCAN": 400.14, "HSE06": 400.18, "PBEsol": 400.33}, "shifts": [{"from": "the substrate's own line", "eV": {"r²SCAN": -0.28, "HSE06": -0.26, "PBEsol": -0.22}, "initial-state_part_in_r²SCAN_eV": -0.16, "final-state_part_in_r²SCAN_eV": -0.12}], "in_r²SCAN": {"bader_charge_without_and_with_the_hole_e": [-2.13, -1.62], "correction_for_the_hole's_images_already_included_eV": 1.97}}], "agreement_of_the_functionals": {"shifts_whose_sign_they_agree_on": 6, "shifts_whose_sign_they_disagree_on": 0, "their_mean_span": "0.07 eV, or 4% of the shifts' mean size"}, "clean_face's_top_atoms'_binding_energies_in_r²SCAN_eV": ["N bonded to 2 H and Si, 0.0 Å deep: 402.16", "N bonded to H and 2 Si, 1.5 Å deep: 400.95", "N bonded to 3 Si, 1.2 Å deep: 400.59", "N bonded to 3 Si, 2.9 Å deep: 400.64"], "structure": {"about": "In Å, with z along the outward normal. The atoms with lines are numbered, and the rest of the species and the slab's nearest atoms follow.", "cell_ang": [[13.158, 0.0, 0.0], [-6.579, 11.395, 0.0], [0.0, 0.0, 22.0]], "atoms": ["Ga1 0.00 0.00 0.00", "N2 0.72 -1.66 0.51", "C3 -0.02 1.08 1.67", "N4 -2.03 -0.27 -0.34", "N5 0.48 0.81 -1.69", "H 0.90 1.64 1.84", "H -0.13 0.38 2.50", "H -0.86 1.77 1.72", "H 0.67 -1.73 1.52", "H 0.34 -2.54 0.15", "H -2.50 0.09 0.48", "H -2.26 -1.26 -0.47", "Si -0.12 2.41 -1.72", "Si 1.03 0.00 -3.10", "Si -2.51 0.65 -1.79", "H -1.08 -2.79 -1.15", "N 0.35 -4.43 -0.28", "H -0.10 3.13 0.50", "H 2.47 -0.75 0.26", "H 1.97 -2.49 -1.00", "H 1.35 -4.34 -0.13", "H -0.10 -4.82 0.54", "H 2.53 0.87 -0.02", "N -1.84 2.21 -1.56", "N 0.35 -1.61 -3.07", "N 0.38 3.19 -3.19", "N -1.86 -2.68 -1.79", "N -4.20 0.82 -1.80", "N 2.38 -3.00 -1.79", "N -2.09 -0.24 -3.19", "N 2.76 -0.17 -3.14", "N 0.29 3.43 -0.38", "N 0.58 0.79 -4.61", "N 3.04 0.00 -0.13"]}, "run_times": ["the ground state of a slab in VASP, in PBEsol and then r²SCAN and then HSE06, with its answer to a field (166 atoms): 1,970 s on 16 vCPUs (AMD EPYC).", "a core hole of a slab in VASP, in PBEsol and then r²SCAN and then HSE06, 5 runs (166 atoms): 572 to 1,234 s each on 16 vCPUs (AMD EPYC, Intel Xeon)."]}